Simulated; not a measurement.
{"what": "the N 1s, Al 2p and O 1s XPS lines at a defect", "defect": "a vacancy of O", "passivant": "2 N in place of 2 O beside it", "place": "0.4 Å into the amorphous Al₂O₃ from interface 2, amorphous InGaZnO₄ over amorphous Al₂O₃", "stack": "amorphous Al₂O₃ on amorphous InGaZnO₄", "series": ["XPS lines: the passivants of one O vacancy (at O214, a vacancy of O) in a stack of amorphous Al₂O₃ on amorphous InGaZnO₄, by the passivant"], "model": "The clean cell has 270 atoms and is 11.0 × 11.0 Å in the plane. It repeats 14 Å of amorphous InGaZnO₄ and 11 Å of amorphous Al₂O₃, with no vacuum. The periodic stack has 14 Å of amorphous InGaZnO₄ and 11 Å of amorphous Al₂O₃, with two abrupt interfaces and no hydrogen. Both glasses were melted and quenched together, with walls to keep their cations from mixing, on the learned potential NEP89, and then annealed on the learned potential PET-MAD, while a restraint kept the layers from polarising along the normal. This one was chosen from 8 that r²SCAN relaxed, by their energies, gaps, built-in fields and odd coordinations. r²SCAN aged it by keeping whichever of 630 local disturbances lowered it, and relaxed its atoms and its period at a fixed area. The disorder of so small a cell leaves a built-in field of about 0.4 V/nm in the amorphous InGaZnO₄, in r²SCAN. It is one model of many possible local structures.", "method": "XPS binding energies by ΔSCF in VASP 6.6.1, with plane waves to 420 eV and PAW potentials, in the screened hybrid HSE06, the meta-GGA r²SCAN and the GGA PBEsol, each self-consistent. A binding energy is the total energy with one core electron taken from one atom, less the ground state's, with the atoms held. The valence electrons relax about the hole. The hole is spherical and has no spin, and the other core electrons are frozen, so there are no multiplets, spin–orbit splittings, satellites or widths. The structures were relaxed beforehand in our DFT code's HSE06. The runs have the one k-point (¼, ¼, ¼). The electron leaves the cell, and the hole's periodic images are removed by this study's own solution of Komsa and Pasquarello's model, with the layers' calculated optical permittivities. That leaves a lone hole at its nearest interface, with the thick layer on each side going on for ever, and with any layer of under 8.5 Å between them as it is. No layer has free carriers. The defect has the lowest form that a search found near its site, from starts that were built by rule or proposed by learned potentials. It's named as it was built, and its bonds show what it became. Only a few of the added and near atoms have a hole. Most near ones were picked for a bond to an added atom or for the largest change of their potential in our DFT code, so they aren't typical. Each charge has the spin that a search for lower electronic states found in our DFT code, and keeps it with the hole. Of the charges that stayed at the defect, those given are up to three that HSE06 has lowest as the Fermi level crosses the upper half of the gap of amorphous InGaZnO₄, with the one at its top, and the neutral one of a bare O vacancy. None under −4 was tried, and those over +4 only for some impurities and added protons. The defect's own images are removed by that model too, with static permittivities, and its cell is lined up with the clean stack at the far atoms. The PAW files are Al_GW, Ga_d, In_d, N, O and Zn. VASP's warning from BRMIX comes once, as a charged cell's run starts from neutral atoms' densities, and is harmless there. Where mixing didn't settle, a run went on by direct minimisation, and any error from FEXCP is that first try's.", "known_errors": "Against measurements, this study's HSE06 values (r²SCAN's at metals) were off on average by 0.32 eV (28.4%) in 55 shifts of atoms at interfaces or defects (with the right sign in 50 of the 51 of 0.3 eV or more), 0.33 eV (12.1%) in 16 shifts between layers (with the right sign in 16 of the 16 of 0.3 eV or more) and 0.42 eV (42% of a typical shift of 1 eV) in 38 lines counted from another element's or from a metal's Fermi level. Our marks are 25% with nine right signs in ten for each of the first two groups, and 0.5 eV for the third. By those, the first misses. Without GeO₂'s values, whose miss led us to change Ge's PAW file, the first group was 0.29 eV (26.6%) off, and the first misses. 49 more measured values have no calculated one. A measured peak's assignment to a bonding is itself often inferred, and some were measured on another shell, as Ga's and Ge's 3d. Of the shifts in the first two groups, O's 12 were 0.50 eV (32.1%) off. As a test of the frozen core, HSE06's shifts between gas molecules were set against all-electron ΔSCF in PySCF: N 1s was, on average over 5 shifts, 0.07 eV (2%) off; Al 2p was, on average over 2 shifts, 0.15 eV (12%) off; O 1s was, on average over 15 shifts, 0.02 eV (1%) off. In r²SCAN, a cell of twice the area moved six shifts in three clean stacks by up to 0.04 eV (4% of a shift of 1 eV), and a 4 × 4 mesh of k-points by up to 0.01. A shift between two layers includes this model's interface dipole. Its error can only be judged from the band offsets, which have the functional's own error too. In our DFT code's HSE06 its barrier for holes from amorphous InGaZnO₄ into amorphous Al₂O₃, as a mean over its interfaces, is 1.21 eV (127%) under one laboratory's measurement, and has the opposite sign, so which side's band edge is the higher is probably wrong here. Over this study's defects the size checks average 0.02, 0.03 and 0.07 eV at charges 0, ±1 and ±2 (about 9, 3 and 6% of the initial-state changes), though far-reaching forms have none. At ±3 and ±4, where few have one, the correction for the defect's images averages 0.4 eV (25%). No higher charge has one, so those are the least sure. ", "notes": ["With the defect in charge +6, N272 lies 2.6 Å from the site of O197, on which it was put; 19 bonds beyond the defect's own atoms have formed or broken, so the changes include a rearrangement of the stack; the far atoms' levels scatter by up to 0.18 eV about the model of its charge (18% of a shift of 1 eV), so the correction and line-up that all its values share are less sure.", "With the defect in charge +3, N272 lies 1.7 Å from the site of O197, on which it was put; 19 bonds beyond the defect's own atoms have formed or broken, so the changes include a rearrangement of the stack; the far atoms' levels scatter by up to 0.22 eV about the model of its charge (22% of a shift of 1 eV), so the correction and line-up that all its values share are less sure.", "With the defect in charge +2, a neighbouring N has moved into the vacant site; N271 lies 2.0 Å from the site of O94, on which it was put; N272 lies 1.3 Å from the site of O197, on which it was put; 22 bonds beyond the defect's own atoms have formed or broken, so the changes include a rearrangement of the stack; the far atoms' levels scatter by up to 0.22 eV about the model of its charge (22% of a shift of 1 eV), so the correction and line-up that all its values share are less sure.", "An unpaired electron splits the lines of the atoms that it lies on, and the values are of the mean.", "No value is given where a run didn't converge or gave no result. That is so in HSE06 for N271 in charge +6 and N272 in charge +6.", "No value is given where the hole pulls an empty level under the filled ones, and draws electrons into it, which sudden photoemission need not do. That is so in r²SCAN and PBEsol for N271 in charge +6, N272 in charge +6 and N272 in charge +3, and in PBEsol for N271 in charge +3.", "No value is given where the far atoms' levels don't move as a lone hole would move them, so that its images can't be removed. That is so in PBEsol for Al177 in charge +6.", "No value is given where it wasn't run, as r²SCAN's hole had drawn electrons into an empty level. That is so in HSE06 for N272 in charge +3."], "conventions": "A shift is positive where the binding energy is higher, and counts from a layer's mean line in the clean stack: Al 2p and O 1s from that of the amorphous Al₂O₃ and O 1s from that of the amorphous InGaZnO₄. A mean line is that of the layer's regular inner atoms, with their mean initial state and the mean screening of up to three of them. A shift's initial-state part is that of the core's Kohn–Sham level in the ground state, and its final-state part is the rest, which comes from how the hole is screened. Where both layers have an element, each atom's shift counts from the layer in which it lies. No shift between the two layers is given, since this model's interface dipole is probably far from a real stack's. Each binding energy is calculated as a difference from the same line in a gas, and put on an absolute scale by the measured N 1s at 405.56 eV in NH₃ (as given in Huang, J. Chem. Theory Comput., 20, 7990, 2024), Al 2p at 79.33 eV in Al(C₅H₇O₂)₃ (as given in Schaaf, Lawrence Berkeley Laboratory preprint LBL-4176, 1975, on an old scale that is probably about 0.2 eV low) and O 1s at 539.9 eV in H₂O (as given in Huang, J. Chem. Theory Comput., 20, 7990, 2024). A shift uses no measured value. The valence edge of amorphous InGaZnO₄ is its bulk's, at the layer's middle in the clean stack, in each functional's own bands, and a crystal's includes spin–orbit coupling. Its distance from this cell's last filled level is our DFT code's, with r²SCAN's for PBEsol. A measurement from the Fermi level is higher by that level's height over the edge. An IAO charge is an atom's charge in our DFT code's intrinsic atomic orbitals, in HSE06, without the hole. Atoms keep their numbers in the clean stack. A depth counts from the plane that divides two layers, which an interface's own atoms can lie on either side of. Interface 1 is amorphous InGaZnO₄ under amorphous Al₂O₃. Interface 2 is amorphous InGaZnO₄ over amorphous Al₂O₃. Added atoms follow the last. A change is an atom's binding energy with the defect, less its own in the clean stack. Places in Å count from the defect's centre, with z across the layers. In the model of the images the defect is three Gaussian charges of either sign, at that centre and 4 Å above and below it, which add up to its own and are fitted to the far atoms' levels.", "mean_lines_of_the_clean_stack": [{"line": "O 1s", "layer": "amorphous InGaZnO₄", "inner_atoms": 45, "of_which_a_hole_counts_in_the_mean": 3, "shift_eV": "the zero", "O 1s binding energy from the valence edge of amorphous InGaZnO₄, eV": {"HSE06": 527.74, "r²SCAN": 528.57, "PBEsol": 528.93}, "standard_deviation_of_their_initial_state_shifts_in_PBEsol_eV": 0.34, "slope_of_the_layer's_initial_state_shifts_along_z_in_PBEsol_eV_per_nm": -0.08, "part of the line that is screening by the other layers, in the continuum model, eV": 0.02}, {"line": "Al 2p", "layer": "amorphous Al₂O₃", "inner_atoms": 25, "of_which_a_hole_counts_in_the_mean": 3, "shift_eV": "the zero", "Al 2p binding energy on a scale that puts the mean O 1s line of the amorphous Al₂O₃ at 531 eV, eV": {"HSE06": 74.56, "r²SCAN": 74.51, "PBEsol": 74.42}, "standard_deviation_of_their_initial_state_shifts_in_PBEsol_eV": 0.38, "slope_of_the_layer's_initial_state_shifts_along_z_in_PBEsol_eV_per_nm": 0.22, "part of the line that is screening by the other layers, in the continuum model, eV": -0.04}, {"line": "O 1s", "layer": "amorphous Al₂O₃", "inner_atoms": 40, "of_which_a_hole_counts_in_the_mean": 3, "shift_eV": "the zero", "standard_deviation_of_their_initial_state_shifts_in_PBEsol_eV": 0.42, "slope_of_the_layer's_initial_state_shifts_along_z_in_PBEsol_eV_per_nm": 0.22, "part of the line that is screening by the other layers, in the continuum model, eV": -0.05}], "the_same_atoms_in_the_clean_stack": [{"atom": "Al177", "place": "1.9 Å into the amorphous Al₂O₃ from interface 2", "bonds_angstrom": {"O222": 1.739, "O194": 1.777, "O214": 1.777, "O267": 1.802}, "iao_charge": 1.36, "Al 2p shift, eV": {"HSE06": 0.05, "r²SCAN": 0.01, "PBEsol": 0.04}, "parts_of_PBEsol's_shift_eV": {"initial_state": 0.06, "final_state": -0.02}}, {"atom": "O267", "place": "2.7 Å into the amorphous Al₂O₃ from interface 2", "bonds_angstrom": {"Al158": 1.781, "Al177": 1.802, "Al152": 1.941}, "bond_angles_degrees": [116, 117, 126], "iao_charge": -0.88, "O 1s shift, eV": {"HSE06": 0.54, "r²SCAN": 0.53, "PBEsol": 0.48}, "parts_of_PBEsol's_shift_eV": {"initial_state": 0.54, "final_state": -0.06}}], "with_the_defect": [{"charge": "+6", "net_spin_moment_mu_B": 0, "Fermi levels at which our DFT code's HSE06 has it lowest of the charges that stayed at the defect, in eV over the valence edge of amorphous InGaZnO₄ where that layer comes nearest, in a gap of 2.62 eV": [0.0], "place": "0.1 Å into the amorphous Al₂O₃ from interface 2", "new_bonds_angstrom": {"Ga9–O96": 2.04, "In26–O87": 2.28, "In28–O135": 2.14, "In28–O231": 2.2, "Zn49–O88": 1.97, "Zn49–O126": 2.08, "O66–Al142": 2.02, "O69–Al148": 1.78, "O73–Al181": 1.95, "O82–Al176": 2.03, "O123–Al148": 1.92, "O125–Al142": 1.87, "Al148–O222": 1.89, "Al177–N272": 2.05, "N271–N272": 1.08}, "broken_bonds_angstrom": {"Ga5–O96": 2.43, "Ga9–O97": 2.83, "In22–O65": 2.93, "In26–O69": 2.9, "In30–O242": 3.23, "In32–O135": 3.24, "Zn49–O80": 3.6, "Zn51–O88": 2.35, "Zn57–O100": 2.64, "O82–Al149": 2.67, "O123–Al142": 2.75, "Al150–O236": 2.61, "Al165–O222": 3.55}, "atoms_with_a_hole": [{"atom": "N271", "which": "added", "place": "0.5 Å into the amorphous InGaZnO₄ from interface 2", "bonds_angstrom": {"N272": 1.084}, "iao_charge": 0.16}, {"atom": "N272", "which": "added", "place": "0.4 Å into the amorphous Al₂O₃ from interface 2", "bonds_angstrom": {"N271": 1.084, "Al177": 2.049}, "bond_angles_degrees": [171], "iao_charge": 0.09}, {"atom": "Al177", "which": "bonded to the added N", "place": "2.1 Å into the amorphous Al₂O₃ from interface 2", "bonds_angstrom": {"O194": 1.706, "O222": 1.721, "O267": 1.747, "N272": 2.049}, "iao_charge": 1.38, "Al 2p shift, eV": {"HSE06": 3.0, "r²SCAN": 2.85}, "change_eV": {"HSE06": 2.95, "r²SCAN": 2.84}}, {"atom": "O267", "which": "3.0 Å from the defect's centre", "place": "2.8 Å into the amorphous Al₂O₃ from interface 2", "bonds_angstrom": {"Al177": 1.747, "Al158": 1.841, "Al152": 1.844}, "bond_angles_degrees": [110, 121, 129], "iao_charge": -0.88, "O 1s shift, eV": {"HSE06": 3.17, "r²SCAN": 3.07, "PBEsol": 2.89}, "parts_of_PBEsol's_shift_eV": {"initial_state": 2.94, "final_state": -0.05}, "change_eV": {"HSE06": 2.63, "r²SCAN": 2.54, "PBEsol": 2.41}, "parts_of_PBEsol's_change_eV": {"initial_state": 2.41, "final_state": 0.0}}], "near_atoms_angstrom": {"N272": [-0.22, 0.21, -0.28], "N271": [0.24, 0.64, 0.6], "Al177": [-0.8, -0.78, -1.98], "O80": [1.83, 0.53], "O222": [0.56, -1.83, -2.08], "O114": [-2.75, 0.91, 0.15], "In26": [0.56, -2.48, 1.6], "O267": [-1.03, 0.79, -2.72], "O194": [-2.29, -1.42, -1.45], "O76": [-0.93, -1.11, 2.73], "Al148": [2.27, -1.95], "In28": [-2.61, 0.03, 2.06], "O99": [-0.23, 3.19, -1.46], "O88": [0.91, 3.05, 1.52], "Al152": [0.18, 2.16, -2.91], "Zn49": [2.29, 1.82, 2.2], "Al155": [1.14, 3.47, -0.2], "O77": [-1.9, 1.96, 2.57], "O63": [0.95, 1.14, 3.5], "Ga15": [-0.24, 2.58, 2.96], "O93": [-1.28, -3.46, 1.37]}, "PBEsol's initial-state changes of the near atoms' lines, with no hole, eV": {"Al177 2p": 2.64, "O80 1s": 1.18, "O222 1s": 2.47, "O114 1s": 0.67, "In26 3d": 1.72, "O267 1s": 2.41, "O194 1s": 1.66, "O76 1s": 1.48, "Al148 2p": 1.05, "In28 3d": 1.04, "O99 1s": 2.12, "O88 1s": 1.94, "Al152 2p": 2.01, "Zn49 2p": 1.29, "Al155 2p": 1.49, "O77 1s": 1.29, "O63 1s": 0.85, "Ga15 2p": 1.2, "O93 1s": 1.49}}, {"charge": "+3", "net_spin_moment_mu_B": 1, "hirshfeld_spins_in_dft's_HSE06": {"N271": 0.24, "N272": 0.51}, "place": "0.5 Å into the amorphous Al₂O₃ from interface 2", "new_bonds_angstrom": {"In21–O72": 2.38, "In26–O87": 2.28, "In28–N271": 2.18, "In37–O218": 2.39, "In39–O117": 2.24, "Zn49–N271": 2.03, "O69–Al148": 1.79, "O73–Al181": 2.0, "O82–Al176": 1.98, "O105–Al153": 1.94, "O125–Al142": 1.95, "Al152–N272": 2.02, "Al155–N271": 2.01, "Al163–O254": 1.99, "Al177–N272": 1.88, "Al187–O249": 1.87, "N271–N272": 1.35}, "broken_bonds_angstrom": {"In22–O65": 3.34, "In25–O117": 2.5, "In26–O69": 2.63, "In32–O80": 2.57, "In37–O100": 3.14, "In39–O72": 3.31, "In40–O105": 2.96, "Zn46–O92": 3.15, "O97–Al187": 2.93, "Al165–O222": 3.64, "Al188–O229": 2.54}, "atoms_with_a_hole": [{"atom": "N271", "which": "added", "place": "0.1 Å into the amorphous InGaZnO₄ from interface 2", "bonds_angstrom": {"N272": 1.346, "Al155": 2.007, "Zn49": 2.028, "In28": 2.177}, "iao_charge": -0.63, "N 1s binding energy from the valence edge of amorphous InGaZnO₄, eV": {"HSE06": 396.48, "r²SCAN": 397.16}}, {"atom": "N272", "which": "added", "place": "1.1 Å into the amorphous Al₂O₃ from interface 2", "bonds_angstrom": {"N271": 1.346, "Al177": 1.879, "Al152": 2.022}, "bond_angles_degrees": [93, 115, 137], "iao_charge": -0.49}, {"atom": "Al177", "which": "bonded to the added N", "place": "1.8 Å into the amorphous Al₂O₃ from interface 2", "bonds_angstrom": {"O267": 1.753, "O194": 1.758, "O222": 1.77, "N272": 1.879}, "iao_charge": 1.31, "Al 2p shift, eV": {"HSE06": 0.87, "r²SCAN": 0.77, "PBEsol": 0.76}, "parts_of_PBEsol's_shift_eV": {"initial_state": 1.02, "final_state": -0.26}, "change_eV": {"HSE06": 0.82, "r²SCAN": 0.76, "PBEsol": 0.72}, "parts_of_PBEsol's_change_eV": {"initial_state": 0.95, "final_state": -0.23}}, {"atom": "O267", "which": "2.9 Å from the defect's centre", "place": "2.9 Å into the amorphous Al₂O₃ from interface 2", "bonds_angstrom": {"Al158": 1.72, "Al177": 1.753, "Al152": 1.926}, "bond_angles_degrees": [100, 116, 141], "iao_charge": -0.89, "O 1s shift, eV": {"HSE06": 1.15, "r²SCAN": 1.11, "PBEsol": 1.04}, "parts_of_PBEsol's_shift_eV": {"initial_state": 1.17, "final_state": -0.13}, "change_eV": {"HSE06": 0.61, "r²SCAN": 0.58, "PBEsol": 0.56}, "parts_of_PBEsol's_change_eV": {"initial_state": 0.64, "final_state": -0.08}}], "near_atoms_angstrom": {"N272": [0.1, 0.27, -0.61], "N271": [0.18, 0.95, 0.54], "Al177": [-0.98, -1.09], "In28": [-1.42, 0.27], "O80": [1.64, -1.47, 1.11], "Zn49": [1.69, 0.45, 1.81], "Al152": [-0.08, 1.43, -2.26], "O222": [0.35, -2.22, -1.61], "O267": [-1.54, 0.18, -2.42], "Al148": [1.88, -2.12, -0.57], "Al155": [0.71, 2.87, 0.27], "O99": [-0.68, 2.77, -1.17], "O114": [-3.07, 0.45], "O194": [-2.51, -1.81, -0.86], "O76": [-0.98, -1.4, 3.06], "In26": [0.45, -2.86, 2.02], "O120": [2.47, 2.62, -0.14], "O88": [0.7, 2.98, 2.1], "O124": [1.52, 2.23, -2.55], "O93": [-1.41, -3.53, 1.48], "O69": [1.73, -3.84, -0.06]}, "PBEsol's initial-state changes of the near atoms' lines, with no hole, eV": {"Al177 2p": 0.95, "In28 3d": 0.57, "O80 1s": 0.98, "Zn49 2p": 0.78, "Al152 2p": 0.42, "O222 1s": 1.59, "O267 1s": 0.64, "Al148 2p": 0.88, "Al155 2p": 0.54, "O99 1s": 0.41, "O114 1s": 0.9, "O194 1s": 0.85, "O76 1s": 0.76, "In26 3d": 0.88, "O120 1s": 0.7, "O88 1s": 0.33, "O124 1s": 0.79, "O93 1s": 0.62, "O69 1s": 1.21}}, {"charge": "+2", "net_spin_moment_mu_B": 0, "Fermi levels at which our DFT code's HSE06 has it lowest of the charges that stayed at the defect, in eV over the valence edge of amorphous InGaZnO₄ where that layer comes nearest, in a gap of 2.62 eV": [2.14, 2.62], "place": "0.6 Å into the amorphous Al₂O₃ from interface 2", "new_bonds_angstrom": {"In26–O87": 2.38, "In28–N271": 2.09, "In37–O218": 2.38, "In39–O117": 2.24, "Zn49–O88": 2.11, "Zn49–N272": 2.15, "Zn51–O93": 2.19, "O82–Al176": 1.97, "O105–Al153": 1.94, "O125–Al142": 1.97, "Al148–N272": 1.9, "Al152–N272": 2.02, "Al163–O254": 2.0, "Al170–O222": 2.02, "Al177–N271": 1.84, "Al187–O249": 1.87, "N271–N272": 1.56}, "broken_bonds_angstrom": {"In22–O65": 3.23, "In25–O117": 2.54, "In37–O100": 3.47, "In39–O72": 3.26, "In40–O105": 3.01, "Zn46–O92": 2.83, "Zn49–O63": 3.14, "Zn51–O88": 3.39, "O82–Al149": 2.49, "O97–Al187": 2.85, "Al165–O222": 3.12, "Al188–O229": 2.62}, "atoms_with_a_hole": [{"atom": "N271", "which": "added", "place": "0.2 Å into the amorphous Al₂O₃ from interface 2", "bonds_angstrom": {"N272": 1.562, "Al177": 1.836, "In28": 2.09}, "bond_angles_degrees": [92, 120, 120], "iao_charge": -0.73, "N 1s binding energy on a scale that puts the mean O 1s line of the amorphous Al₂O₃ at 531 eV, eV": {"HSE06": 398.15, "r²SCAN": 397.97, "PBEsol": 398.13}}, {"atom": "N272", "which": "added", "place": "1.1 Å into the amorphous Al₂O₃ from interface 2", "bonds_angstrom": {"N271": 1.562, "Al148": 1.9, "Al152": 2.017, "Zn49": 2.15}, "iao_charge": -0.83, "N 1s binding energy on a scale that puts the mean O 1s line of the amorphous Al₂O₃ at 531 eV, eV": {"HSE06": 398.2, "r²SCAN": 398.04, "PBEsol": 398.18}}, {"atom": "Al177", "which": "bonded to the added N", "place": "1.7 Å into the amorphous Al₂O₃ from interface 2", "bonds_angstrom": {"O222": 1.746, "O194": 1.769, "O267": 1.778, "N271": 1.836}, "iao_charge": 1.31, "Al 2p shift, eV": {"HSE06": 0.07, "r²SCAN": 0.03, "PBEsol": 0.08}, "parts_of_PBEsol's_shift_eV": {"initial_state": 0.29, "final_state": -0.21}, "change_eV": {"HSE06": 0.02, "r²SCAN": 0.02, "PBEsol": 0.04}, "parts_of_PBEsol's_change_eV": {"initial_state": 0.22, "final_state": -0.18}}, {"atom": "O267", "which": "2.7 Å from the defect's centre", "place": "2.6 Å into the amorphous Al₂O₃ from interface 2", "bonds_angstrom": {"Al158": 1.755, "Al177": 1.778, "Al152": 1.894}, "bond_angles_degrees": [107, 122, 132], "iao_charge": -0.88, "O 1s shift, eV": {"HSE06": 1.03, "r²SCAN": 1.01, "PBEsol": 0.96}, "parts_of_PBEsol's_shift_eV": {"initial_state": 1.0, "final_state": -0.04}, "change_eV": {"HSE06": 0.49, "r²SCAN": 0.48, "PBEsol": 0.48}, "parts_of_PBEsol's_change_eV": {"initial_state": 0.47, "final_state": 0.01}}], "near_atoms_angstrom": {"N271": [-0.35, -0.08, 0.35], "N272": [0.71, 0.67, -0.52], "Al177": [-1.24, -0.69, -1.14], "Al148": [1.73, -0.91, -0.22], "In28": [-1.39, 0.97, 1.83], "O222": [-0.18, -1.98, -1.65], "O80": [1.96, -0.55, 1.6], "Zn49": [1.8, 1.47, 1.15], "O267": [-1.58, 0.8, -2.05], "Al152": [-0.02, 1.87, -1.97], "In26": [0.4, -1.82, 2.06], "O69": [1.5, -2.71, 0.13], "O194": [-2.91, -1.19, -0.87], "O88": [0.38, 2.92, 1.7], "O76": [-1.1, -0.71, 3.23], "O209": [3.42, -0.54, -0.47], "O114": [-3.2, 1.19, 0.86], "O99": [-0.68, 3.36, -0.93], "O93": [-1.33, -3.05, 1.62], "O124": [1.48, 2.82, -2.38], "O120": [2.35, 3.49, -0.04]}, "PBEsol's initial-state changes of the near atoms' lines, with no hole, eV": {"Al177 2p": 0.22, "Al148 2p": 0.17, "In28 3d": 0.2, "O222 1s": 0.66, "O80 1s": 0.23, "Zn49 2p": 0.08, "O267 1s": 0.47, "Al152 2p": 0.44, "In26 3d": 0.56, "O69 1s": 0.87, "O194 1s": 0.62, "O88 1s": 0.78, "O76 1s": 0.37, "O209 1s": 0.2, "O114 1s": 0.53, "O99 1s": 0.77, "O93 1s": 0.65, "O124 1s": 0.56, "O120 1s": 0.87}}], "agreement_of_the_functionals_on_the_changes": {"margin": 0.1, "all methods": {"on_each_atom's_sign": {"agree": 5, "disagree": 0, "too_close_to_tell": 1}, "on_each_pair's_order": {"agree": 14, "disagree": 0, "too_close_to_tell": 1}}, "r²SCAN against HSE06": {"on_each_atom's_sign": {"agree": 5, "disagree": 0, "too_close_to_tell": 1}, "on_each_pair's_order": {"agree": 14, "disagree": 0, "too_close_to_tell": 1}, "mean_difference": -0.05, "mean_absolute_difference_as_percent_of_the_mean_size": 4.0, "mean_absolute_difference_in_changes_between_atoms_as_percent_of_their_mean_size": 3.9}, "PBEsol against HSE06": {"on_each_atom's_sign": {"agree": 4, "disagree": 0, "too_close_to_tell": 1}, "on_each_pair's_order": {"agree": 9, "disagree": 0, "too_close_to_tell": 1}, "mean_difference": -0.072, "mean_absolute_difference_as_percent_of_the_mean_size": 8.8, "mean_absolute_difference_in_changes_between_atoms_as_percent_of_their_mean_size": 10.3}}, "median minutes for one hole on 32 CPUs, with each functional starting from the last one's orbitals": {"PBEsol": 8.0, "r²SCAN": 5.8, "HSE06": 59.1}, "run_times": ["single points of the ground state in VASP, in PBEsol, then r²SCAN, then HSE06, 4 runs (269 to 270 atoms): 5,099 to 7,691 s each on 32 vCPUs (AMD EPYC, Intel Xeon).", "single points with a core hole in VASP, in PBEsol, then r²SCAN, then HSE06, 22 runs (269 to 270 atoms): 2,947 to 10,271 s each on 32 vCPUs (AMD EPYC, Intel Xeon).", "single points with a core hole in VASP, in PBEsol, then r²SCAN, 4 runs (269 atoms): 1,488 to 2,896 s each on 32 vCPUs (AMD EPYC, Intel Xeon)."]}